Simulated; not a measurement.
{"formula": "FeP2O7", "space_group": "P2_1", "property": "a calculation that gave no result", "of": {"calculation": "magnetocrystalline anisotropy", "settings": {"functional": "r2SCAN", "self-consistent": false}}, "method": {"name": "magnetocrystalline anisotropy, for the crystal as relaxed in r²SCAN+U (U = 2.5 eV on Fe)", "program": "dft"}, "notes": ["The remaining notes are on the crystal's structure and ground state.", "In our tests on oxides, the gap in r²SCAN with a U missed measured ones by 0.5 eV on average, and was about as often too wide as too narrow.", "r²SCAN+U can choose the wrong magnetic order, or give one to a crystal that really has none."], "structure": {"cell": {"a": 4.979, "b": 8.231, "c": 6.852, "beta": 104.73}, "sites": [["Fe", "2a", 0.2161, 0, 0.2325], ["P", "2a", 0.2598, 0.7398, 0.6143], ["P", "2a", 0.3719, 0.3139, -0.0002], ["O", "2a", 0.0234, 0.6719, 0.6931], ["O", "2a", 0.1321, 0.4335, 0.966], ["O", "2a", 0.1464, 0.8441, 0.4321], ["O", "2a", 0.2809, 0.14, 0.0094], ["O", "2a", 0.4346, 0.8601, 0.7828], ["O", "2a", 0.4506, 0.6033, 0.583], ["O", "2a", 0.464, 0.8362, 0.1566]], "relaxed_in": "r²SCAN+U (U = 2.5 eV on Fe)", "starting_structure": "a calculated one from the Alexandria database"}, "ground_state": {"method": "r²SCAN+U", "program": "dft", "energy_above_hull_meV_per_atom": 96, "magnetic_order": "antiferromagnetic"}, "notes_on_the_results": {"notes": ["The anisotropy is not settled, since second variation comes out unstable, and self-consistent runs alone aren't made for an order of so low a symmetry. The finest k-mesh has 144 points, with a smearing of 0.1 eV. An unstable response may be the method's fault, or the calculated collinear order may be no minimum."]}, "run_times": {"this_calculation": ["r²SCAN single point with force-theorem magnetic anisotropy, stopped by an error, 3 runs (20 atoms, 60 k-points, spin-polarised): 88 s to 2.4 min each on 16 vCPUs (AMD EPYC), summing to 5.3 min.", "r²SCAN single point, 2 runs (20 atoms, spin-polarised): 35 s (60 k-points) and 2.1 min (144 k-points) on 16 vCPUs (AMD EPYC).", "pymatgen, Ewald sums of magnetic dipoles: 2 s on 4 vCPUs (AMD EPYC).", "Together these used 2.1 vCPU-hours."]}}